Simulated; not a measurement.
{"formula": "Y2CF2", "space_group": "P-3m1", "property": "Seebeck coefficient against doping and temperature", "of": {"carriers": "holes"}, "method": {"name": "Boltzmann equation at a constant relaxation time, on r²SCAN's bands with spin–orbit coupling", "program": "The DFT code and BoltzTraP2 26.3.1", "known_error": "In our only tests with gaps over 1 eV in r²SCAN, on three oxides and TiCoSb, whose gaps reach 2.2 eV, it fell short of all 14 measured coefficients, typically by a third."}, "notes": ["BoltzTraP2 interpolated the bands from 274 k-points that symmetry leaves distinct, and misses further points near the edges by about 1 meV.", "Each mass is that of one parabolic band with as many holes and the same conductivity or Seebeck coefficient.", "The values without an axis are for grains of all orientations side by side.", "While one sign of carrier conducts, the coefficient depends on how the relaxation time changes with energy, and not on its length. The second set of values has scattering in proportion to the density of states, which in doped crystals missed measurements by more, nearly always falling short, and sometimes had the wrong sign.", "Doping only moves the Fermi level in the static crystal's bands, which is crude at 10²¹ per cm³. Phonon drag and polarons are left out, and whether the crystal can be so doped or so heated isn't calculated.", "The remaining notes are on the crystal's structure and ground state.", "The gap in r²SCAN is typically 20 to 30% too narrow, by our tests."], "caution": "Some of these results are doubtful; see the notes after them.", "values": {"net_doping_per_cm3": [1e+18, 1e+19, 1e+20, 1e+21], "seebeck_coefficient_microvolt_per_K": {"300 K": [737, 539, 342, 154], "600 K": [826, 628, 430, 237], "900 K": [806, 668, 470, 273]}, "seebeck_coefficient_with_scattering_by_density_of_states_microvolt_per_K": {"300 K": [708, 510, 313, 126], "600 K": [789, 590, 393, 201], "900 K": [416, 634, 442, 248]}, "seebeck_coefficient_by_axis_microvolt_per_K": {"a": {"300 K": [738, 540, 342, 155], "600 K": [827, 629, 431, 239], "900 K": [818, 669, 471, 274]}, "c": {"300 K": [715, 517, 320, 134], "600 K": [784, 585, 387, 192], "900 K": [478, 619, 425, 228]}}, "conductivity_over_relaxation_time_1e18_per_ohm_m_s": {"300 K": [0.011, 0.11, 1.0, 9.9], "600 K": [0.0096, 0.096, 0.95, 9.4], "900 K": [0.0092, 0.089, 0.89, 8.8]}, "conductivity_over_relaxation_time_by_axis_1e18_per_ohm_m_s": {"a": {"300 K": [0.015, 0.15, 1.5, 14], "600 K": [0.014, 0.14, 1.4, 14], "900 K": [0.013, 0.13, 1.3, 13]}, "c": {"300 K": [0.0014, 0.014, 0.14, 1.2], "600 K": [0.001, 0.01, 0.1, 0.91], "900 K": [0.00092, 0.0076, 0.075, 0.7]}}, "undoped_seebeck_coefficient_microvolt_per_K": {"900 K": -565}, "undoped_seebeck_coefficient_with_scattering_by_density_of_states_microvolt_per_K": {"900 K": -808}, "undoped_seebeck_coefficient_by_axis_microvolt_per_K": {"a": {"900 K": -510}, "c": {"900 K": -838}}, "undoped_conductivity_over_relaxation_time_1e18_per_ohm_m_s": {"900 K": 0.0042}, "undoped_conductivity_over_relaxation_time_by_axis_1e18_per_ohm_m_s": {"a": {"900 K": 0.0052}, "c": {"900 K": 0.0021}}, "undoped_carriers_of_each_sign_per_cm3": {"900 K": 8e+16}, "fermi_level_below_the_valence_band_top_eV": {"300 K": [-0.17, -0.11, -0.04, 0.03], "600 K": [-0.38, -0.26, -0.14, -0.01], "900 K": [-0.61, -0.43, -0.25, -0.07]}, "conductivity_mass_in_electron_masses": {"300 K": [2.7, 2.7, 2.7, 2.9], "600 K": [2.9, 2.9, 3.0, 3.0], "900 K": [3.2, 3.2, 3.2, 3.2]}, "seebeck_mass_in_electron_masses": {"300 K": [6.6, 6.6, 6.6, 6.3], "600 K": [6.6, 6.6, 6.6, 6.6], "900 K": [6.0, 6.0, 6.0, 5.9]}, "highest_power_factor_over_relaxation_time_1e10_W_per_m_K2_s": {"300 K": 23, "600 K": 53, "900 K": 65}, "doping_at_that_power_factor_per_cm3": {"300 K": 1e+21, "600 K": 1e+21, "900 K": 1e+21}, "seebeck_coefficient_at_that_power_factor_microvolt_per_K": {"300 K": 154, "600 K": 237, "900 K": 273}, "gap_of_these_bands_eV": 1.43}, "structure": {"cell": {"a": 3.664, "c": 6.322}, "sites": [["Y", "2d", "1/3", "2/3", 0.2141], ["C", "1a", 0, 0, 0], ["F", "2d", "1/3", "2/3", 0.6127]], "relaxed_in": "r²SCAN", "starting_structure": "a calculated one from the Open Quantum Materials Database"}, "ground_state": {"method": "r²SCAN", "program": "dft", "energy_above_hull_meV_per_atom": 0, "magnetic_order": "none"}, "notes_on_the_results": {"notes": ["The undoped crystal's own electrons and holes change the coefficient by 10 μV/K or more up to 10¹⁸ per cm³ at 900 K, and the second set's often at heavier doping and lower temperature too. Those values hang on the gap, and on giving electrons and holes the same relaxation time. r²SCAN usually makes a gap too narrow. HSE06 gives these bands a gap of 1.94 eV.", "The bands have a gap of 1.43 eV, against a gap of 1.43 eV without spin–orbit coupling.", "Within 0.3 eV of their top, the valence bands have maxima at A (one valley, shared by 2 bands). Valleys with a barrier of under 15 meV between them count as one.", "The undoped values hang on the gap, and the coefficient above all on the assumption that electrons and holes have the same relaxation time. At 900 K they hold only for a perfect crystal, since a real one's defects can outnumber so few carriers. At 300 and 600 K the gap is too wide for the sums to give them.", "The highest power factor is sought among the dopings of 10¹⁷ to 10²¹ per cm³ that give the coefficient the carriers' own sign, and leave the Fermi level within 0.5 eV of the gap. At 300, 600 and 900 K it is still rising at one of those limits."]}, "run_times": {"this_property": ["r²SCAN+SOC single point with band energies, 2 runs (5 atoms, 196 k-points): 11 s (bands at 72 k-points) and 13 s (bands at 52 k-points) on 4 vCPUs.", "r²SCAN+SOC single point with band energies (5 atoms, 196 k-points, bands at 190 k-points): 7 s on 16 vCPUs (AMD EPYC).", "BoltzTraP2, band interpolation and Boltzmann transport (5 atoms, 4 bands, 274 irreducible k-points): 10 s on 4 vCPUs (AMD EPYC).", "BoltzTraP2, band interpolation and search for valleys (5 atoms, 4 bands, 274 irreducible k-points): 7 s on 4 vCPUs (AMD EPYC).", "Together these used 4.6 vCPU-minutes."]}}